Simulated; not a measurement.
{"formula": "ZrMn4Al8", "space_group": "I4/mmm", "property": "surface energy and work function", "of": {"face": "(1 0 0)", "terminations": ["ZrAl4, with Al at 1.40 Å beneath it as cut", "Al, with Al at 0.51 Å and 4 Mn at 0.76 Å beneath it as cut"]}, "method": {"name": "r²SCAN on a slab", "program": "dft", "known_error": "In our r²SCAN tests on four faces of Fe and Ni, work functions were 0.25 to 1.0 eV too low, and Fe's mean surface energy matched measurement; other magnets' are untested."}, "notes": ["The slab was started in the crystal's magnetic order, and no other was tried at the face.", "The surface stress is rough: in our test on one face of a metal, it went from 0.8 to 1.9 N/m with the mesh and the thickness.", "The moments are sizes, for each element's outermost atoms, however deep those lie. Each is within a sphere whose radius is about 0.4 of its atom's shortest bond, so a change in that bond at the face changes the value by that alone.", "The cut breaks 24.6 Al–Al (2.70 to 3.26 Å), 17.9 Mn–Al (2.54 to 2.64 Å), 8.9 Zr–Mn (3.33 Å) and 6.7 Zr–Al (2.93 to 3.21 Å) bonds per nm², for the two new faces together.", "The slab's two sides differ, so its energy and stress are their means, and any pair of numbers is in the order of the terminations.", "The slab is bare and stoichiometric. A learned potential (PET-OMat) chose its cut and starting positions, from which r²SCAN relaxed it, with its middle held. A reconstruction may have been missed, and no other thickness was tried.", "The remaining notes are on the crystal's structure and ground state.", "r²SCAN can give a metal moments that are too large, or that the real one lacks, and can choose the wrong order."], "structure": {"cell": {"a": 8.674, "c": 5.159}, "sites": [["Zr", "2a", 0, 0, 0], ["Mn", "8f", 0.25, 0.25, 0.25], ["Al", "8i", 0.338, 0, 0], ["Al", "8j", 0.2798, 0.5, 0]], "relaxed_in": "r²SCAN", "starting_structure": "a calculated one, made by putting other elements into a structure from the Materials Project or the Crystallography Open Database and relaxing it with the learned potential PET-OMat", "slab": {"atoms": 39, "thickness_A": 13.0, "surface_cell": {"a": 5.16, "b": 8.67, "gamma": 90.0}}}, "values": {"mean_surface_energy_J_per_m2": 1.55, "work_function_eV": [4.33, 4.41], "mean_tensile_surface_stress_averaged_over_directions_N_per_m": 0.7, "outer_atoms_move_out_from_slab_middle_A": [{"Al": 0.05, "Zr": -0.27}, {"Al": 0.02}], "moment_within_spheres_of_topmost_atoms_μB": [{"Zr": 0.32, "Mn": 2.75}, {"Zr": 0.33, "Mn": 3.43}], "their_moment_within_spheres_in_the_crystal_μB": [{"Zr": 0.33, "Mn": 2.66}, {"Zr": 0.33, "Mn": 2.66}]}, "ground_state": {"method": "r²SCAN", "program": "dft", "energy_above_hull_meV_per_atom": 33, "magnetic_order": "ferromagnetic"}, "run_times": {"this_property": ["The learned potential PET-OMat, first guess at the structure, which DFT may not use (13 atoms): 8 s on 4 vCPUs (AMD EPYC).", "The learned potential PET-OMat, screening and relaxations of candidate slabs, 3 runs (at most 96 atoms): from 75 s (1 face) to 3.5 min (12 faces) on 16 vCPUs (AMD EPYC), summing to 6.0 min.", "r²SCAN relaxation in a fixed cell, 5 runs (spin-polarised, cell with vacuum): from 82 s (26 atoms, 49 k-points, 5 steps) to 12 min (78 atoms, 18 k-points, 6 steps) on 16 vCPUs (Intel Xeon), summing to 21 min.", "r²SCAN single point, 10 runs (spin-polarised): from 30 s (13 atoms, 11×11×11 k-mesh) to 16 min (78 atoms, 45 k-points, cell with vacuum) on 16 vCPUs, summing to 37 min.", "Together these used 17 vCPU-hours.", "These runs were for 5 cuts of its faces together."]}}